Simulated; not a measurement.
{"formula": "TlTi2(PO4)3", "space_group": "R-3c", "property": "refractive index and optical absorption", "method": {"name": "r²SCAN by independent particles, moved to HSE06's gap, without excitons, local fields, phonons or spin–orbit coupling", "program": "dft", "known_error": "In our tests on 54 crystals with direct gaps over 1.2 eV, it missed the refractive index measured below the gap by 3% on average, while Abbe numbers were about a quarter too high, and absorption near the edge was often only half the measured."}, "notes": ["If p, d or f levels of Tl form a band edge, spin–orbit coupling mixes them, which can brighten a weak or forbidden transition, though not one that parity forbids.", "The onsets share the error of HSE06's gap. In our tests on 35 oxides of early transition metals to which it gave over 4 eV, HSE06's gap was always wider than the measured one, mostly an edge of absorption, by 1.0 eV on average.", "Coordinates of k are in the reciprocal axes of the conventional cell.", "The remaining notes are on the crystal's structure and ground state.", "In a wide-gap oxide of Ti, V, Nb, Ta, Mo or W, the gap in r²SCAN is typically 0 to 15% below the measured edge of absorption, by our tests."], "values": {"refractive_index_at_long_wavelengths": 1.92, "electronic_permittivity": 3.68, "refractive_index_at_589_nm": 1.98, "refractive_index_at_589_nm_by_polarisation": {"across c": 1.96, "along c": 2.03}, "birefringence_at_long_wavelengths": 0.062, "birefringence_at_589_nm": 0.073, "abbe_number": 20, "onset_of_direct_absorption_at_1_per_μm_eV": 4.2, "onset_above_band_gap_eV": 0.1, "onset_of_direct_absorption_at_10_per_μm_eV": 4.29, "direct_absorption_at_589_nm_per_μm": 0, "efficiency_of_an_ideal_solar_cell_0.5_μm_thick_by_direct_absorption_percent": 0.0}, "structure": {"cell": {"a": 8.349, "c": 23.611}, "sites": [["Tl", "6b", 0, 0, 0], ["Ti", "12c", 0, 0, 0.1512], ["P", "18e", 0.2801, 0, 0.25], ["O", "36f", 0.0311, 0.2004, 0.8984], ["O", "36f", 0.0635, 0.2113, 0.1993]], "relaxed_in": "r²SCAN", "starting_structure": "a calculated one from the Materials Cloud three-dimensional crystals database, as copied in the data set Massive Atomic Diversity"}, "ground_state": {"method": "r²SCAN", "program": "dft", "energy_above_hull_meV_per_atom": 0, "magnetic_order": "none"}, "notes_on_the_results": {"notes": ["Every transition is moved up by 1.03 eV, which makes the least direct gap 4.14 eV, as in HSE06. The band gap in HSE06 is 4.11 eV, and without phonons nothing is absorbed between the two.", "The transition across r²SCAN's least direct gap, at a point near k = (0.12, 0, 0.25), is weak: its Kane energy 2|p|²/m is 0.02 eV, as a mean over polarisations (0.03 across c and 0.00 along c). The first transition at that point whose mean Kane energy is 1 eV or more lies 2.16 eV higher.", "Up to 11 eV, the mean ε₂, smoothed, has peaks of 5.2 at 5.0 eV, 2.8 at 7.7 eV and 4.3 at 9.2 eV."]}, "run_times": {"this_property": ["HSE06 single point with band energies (36 atoms, 16 k-points, bands at 4 k-points): 49 s on 16 vCPUs (AMD EPYC).", "r²SCAN single point with independent-particle optics, 2 runs (36 atoms, 50 k-points): 42 s (1 k-point for the optics, 76 empty bands) and 13 min (124 empty bands) on 4 vCPUs (AMD EPYC).", "Together these used 69 vCPU-minutes."]}}